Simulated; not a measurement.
{"formula": "CeAg8Se6", "space_group": "R-3", "property": "spin–orbit splittings at the band edges", "method": {"name": "r²SCAN with spin–orbit coupling", "program": "dft", "known_error": "In our tests on 11 semiconductors with no atom heavier than tellurium, r²SCAN's split-off energies were typically 5% under the measured ones (in Carrier and Wei, arXiv:cond-mat/0403409), while its gaps are usually too narrow, and its spin splittings have had only one test against measurement (Sakano et al., arXiv:1205.3005)."}, "notes": ["The bands, and so the gap, were made self-consistent with spin–orbit coupling, with no atom moved.", "The crystal has an inversion, which with time reversal keeps every level twofold, so no band's spins are split.", "Coordinates of k are in the reciprocal axes of the conventional cell.", "The remaining notes are on the crystal's structure and ground state.", "r²SCAN leaves the 4f electron of trivalent Ce at the Fermi level, which can make an insulator a metal. A partly filled 4f shell has several states in r²SCAN, and a calculation can end in one that is up to 0.1 eV per atom above the lowest.", "r²SCAN puts Cu's and Ag's filled d levels too high, so such a compound's gap is typically 0.6 to 1.1 eV too narrow, and can close."], "caution": "The crystal's structure or ground state is in some doubt; see the notes after the results.", "structure": {"cell": {"a": 7.529, "c": 21.398}, "sites": [["Ag", "6c", 0, 0, 0.4263], ["Ag", "18f", 0.033, 0.2559, 0.1418], ["Ce", "3a", 0, 0, 0], ["Se", "18f", 0.0075, 0.6523, 0.4038]], "relaxed_in": "r²SCAN", "starting_structure": "a calculated one from the Alexandria database"}, "values": {"r²SCAN_gap_without_the_coupling_eV": 0.73, "r²SCAN_gap_with_the_coupling_eV": 0.63, "valence_top_at": "Γ", "conduction_bottom_at": "zone-boundary point k = (0, 0, 1.5)", "valence_spin_splitting_meV": 0, "valence_spin_splitting_coefficient_α_eV_Å": 0, "conduction_spin_splitting_meV": 0, "conduction_spin_splitting_coefficient_α_eV_Å": 0}, "ground_state": {"method": "r²SCAN", "program": "dft", "energy_above_hull_meV_per_atom": 12, "magnetic_order": "none"}, "notes_on_the_results": {"notes": ["Without the coupling, neither edge is a threefold level that lies clear of the other bands, so no split-off energy is given.", "The remaining notes are on the crystal's structure and ground state.", "Its Ce comes out tetravalent, with no moment, which is doubtful in a compound without N, O, F or Cl: in our tests Ce was trivalent in all 30 such compounds that had a gap and a measured structure, though most of their formulas ask for that. So the real crystal, if it exists, may have moments on Ce, and then a narrower gap or none, whatever the method's usual error."]}, "run_times": {"this_property": ["r²SCAN+SOC single point with band energies (15 atoms, 4×4×4 k-mesh, with a search for the band edges over many further k-points): 31 s on 16 vCPUs (Intel Xeon)."]}}